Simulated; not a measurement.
{"material": "amorphous Nb₁O₁.₅₂N₀.₆₅ on Ge", "family": "amorphous insulators on silicon, germanium and other cubic channels", "design": {"channel": "Ge", "host": "Nb", "guest": null, "share": 0.1, "nitrogen": 0.3}, "what": "one periodic stack of amorphous Nb₁O₁.₅₂N₀.₆₅ and Ge(001), with two interfaces", "formula": "Nb40Ge88N30O71", "method": "A stack is periodic, with two abrupt interfaces on Ge(001), and has no native oxide, interlayer, hydrogen or fixed charge. The insulator has just enough extra anions to take the electrons of the faces' cut bonds. The insulator was melted and quenched between the faces by the learned potential PET-MAD, with every mass set to 25 u, under restraints that keep the channel whole, its back bonds free of anions, the anions apart and the film unpolarised. Then r²SCAN relaxed it for up to about eight steps at one k-point, with the channel's inner planes held, and lined up the two sides by the potentials at their atoms. The insulator's edges are medians over 6 cells of the glass alone, which PET-MAD quenched and r²SCAN relaxed. They are from PBE0 with 1/ε∞ of exact exchange, in one snapshot of PET-MAD's zero-point and 300 K vibrations. The channel's edges are HSE06's at r²SCAN's lattice, with the valence edge raised as spin–orbit coupling raises r²SCAN's. The code is our DFT code, but for the channel's lattice and spin–orbit shift and the glass's ε∞, which are VASP's.", "check_against_measurements": {"summary": "This method failed its check, against internal photoemission from one group on 12 channels and photoemission from seven groups on silicon. Between channels, a change in the insulator's conduction edge over the channel's valence edge was 0.68 eV off (root mean square), where 0.5 was allowed and predicting no change gives 0.70. A change of insulator was 0.69 eV off for electrons, against 0.64, and 0.87 for holes, against 0.92. Without silica, both were about twice as far off as predicting no change. Against internal photoemission, the conduction edges of insulators other than silica lay 0.5 eV too low on silicon, on average, and 0.5 eV too high on germanium. Barriers for holes were 0.7 eV too high on average, and Al₂O₃'s and HfO₂'s on silicon 0.9 to 2.3 eV too high. Nine of the alloy channels weren't compared, SiGe among them. The channel's gap, which the barrier for electrons subtracts, is unchecked, as are the density, the permittivity and the bonds.", "properties": {}}, "caveats": ["The potential feels no long-range field, and it sets where the ions near the interface end up, and so the interface's dipole. Melting eight pairs again in r²SCAN moved their mean barriers by up to 0.7 eV, and the standard errors leave that out.", "A stack has a gap if r²SCAN gives it over 0.3 eV at its one k-point. The others are averaged in, and the mean is unsound if they are the majority.", "By our own rule, a cell is partly crystallised if its cations' strongest Bragg peak is over half a perfect crystal's. Glassy ones have 0.15 to 0.4 of it, and some lie between.", "The hybrid's gaps of these glasses can miss those of real films by about 2 eV either way. Silica's is 9.9 eV against a measured 8.9 (Afanas'ev and Stesmans, 2000)."], "this_stack": {"electron_barrier_ev": 0.96, "hole_barrier_ev": 2.026, "r2scan_gap_at_one_k_point_ev": 0.709}, "mean_of_all_stacks": {"electron_barrier_ev": 0.713, "hole_barrier_ev": 2.273, "percent_with_a_gap": 90.0}, "partly_crystallised": false, "strongest_bragg_peak_of_the_cations": 0.194, "mean_atom_of_the_channel_faces": {"bonds_to_insulator_anions": 1.938, "bonds_to_insulator_cations": 0.125, "bonds_along_the_face": 0.0, "share_with_under_four_bonds": 0.062}, "largest_force_left_ev_angstrom": 0.129, "quench_ps": 13.8, "structure_from_learned_potential": {"lattice_angstrom": [[11.361, 0.0, 0.0], [0.0, 11.361, 0.0], [0.0, 0.0, 33.839]], "sites_fractional": [["Ge", 0.9882, 0.9852, 0.4172], ["Ge", 0.2685, 0.2746, 0.4223], ["Ge", 0.9838, 0.5281, 0.4209], ["Ge", 0.2131, 0.717, 0.4275], ["Ge", 0.5293, 0.0359, 0.4098], ["Ge", 0.7198, 0.235, 0.4275], ["Ge", 0.4798, 0.4592, 0.425], ["Ge", 0.7649, 0.7925, 0.4134], ["Ge", 0.1133, 0.3801, 0.3833], ["Ge", 0.3638, 0.131, 0.3773], ["Ge", 0.1274, 0.8668, 0.3795], ["Ge", 0.3708, 0.6163, 0.386], ["Ge", 0.6201, 0.3656, 0.3785], ["Ge", 0.8702, 0.1358, 0.3821], ["Ge", 0.6204, 0.8823, 0.3712], ["Ge", 0.8627, 0.6344, 0.3746], ["Ge", 0.9996, 0.2509, 0.3384], ["Ge", 0.2473, 0.9958, 0.3369], ["Ge", 0.0003, 0.7507, 0.3352], ["Ge", 0.2466, 0.4996, 0.3392], ["Ge", 0.4976, 0.2477, 0.3351], ["Ge", 0.7562, 0.0093, 0.3352], ["Ge", 0.4914, 0.7417, 0.338], ["Ge", 0.743, 0.4963, 0.3366], ["Ge", 0.125, 0.125, 0.2938], ["Ge", 0.375, 0.375, 0.2938], ["Ge", 0.125, 0.625, 0.2938], ["Ge", 0.375, 0.875, 0.2938], ["Ge", 0.625, 0.125, 0.2938], ["Ge", 0.875, 0.375, 0.2938], ["Ge", 0.625, 0.625, 0.2938], ["Ge", 0.875, 0.875, 0.2938], ["Ge", 0.0, 0.0, 0.2518], ["Ge", 0.25, 0.25, 0.2518], ["Ge", 0.0, 0.5, 0.2518], ["Ge", 0.25, 0.75, 0.2518], ["Ge", 0.5, 0.0, 0.2518], ["Ge", 0.75, 0.25, 0.2518], ["Ge", 0.5, 0.5, 0.2518], ["Ge", 0.75, 0.75, 0.2518], ["Ge", 0.125, 0.375, 0.2098], ["Ge", 0.375, 0.125, 0.2098], ["Ge", 0.125, 0.875, 0.2098], ["Ge", 0.375, 0.625, 0.2098], ["Ge", 0.625, 0.375, 0.2098], ["Ge", 0.875, 0.125, 0.2098], ["Ge", 0.625, 0.875, 0.2098], ["Ge", 0.875, 0.625, 0.2098], ["Ge", 0.0, 0.25, 0.1679], ["Ge", 0.25, 0.0, 0.1679], ["Ge", 0.0, 0.75, 0.1679], ["Ge", 0.25, 0.5, 0.1679], ["Ge", 0.5, 0.25, 0.1679], ["Ge", 0.75, 0.0, 0.1679], ["Ge", 0.5, 0.75, 0.1679], ["Ge", 0.75, 0.5, 0.1679], ["Ge", 0.125, 0.125, 0.1259], ["Ge", 0.375, 0.375, 0.1259], ["Ge", 0.125, 0.625, 0.1259], ["Ge", 0.375, 0.875, 0.1259], ["Ge", 0.625, 0.125, 0.1259], ["Ge", 0.875, 0.375, 0.1259], ["Ge", 0.625, 0.625, 0.1259], ["Ge", 0.875, 0.875, 0.1259], ["Ge", 0.0059, 0.9909, 0.0825], ["Ge", 0.254, 0.2498, 0.0819], ["Ge", 0.9937, 0.5018, 0.0807], ["Ge", 0.25, 0.7547, 0.0848], ["Ge", 0.5018, 0.9977, 0.083], ["Ge", 0.7528, 0.2497, 0.0801], ["Ge", 0.5021, 0.4938, 0.0846], ["Ge", 0.7514, 0.7547, 0.0796], ["Ge", 0.1268, 0.3772, 0.0403], ["Ge", 0.3841, 0.1215, 0.0395], ["Ge", 0.131, 0.8667, 0.0373], ["Ge", 0.379, 0.6281, 0.0481], ["Ge", 0.6156, 0.3738, 0.0374], ["Ge", 0.8853, 0.1147, 0.04], ["Ge", 0.6238, 0.8832, 0.0366], ["Ge", 0.87, 0.627, 0.0336], ["Ge", 0.0292, 0.2257, 0.9981], ["Ge", 0.2436, 0.0185, 0.9956], ["Ge", 0.0395, 0.7143, 0.9923], ["Ge", 0.2438, 0.5264, 0.0043], ["Ge", 0.5227, 0.2217, 0.9908], ["Ge", 0.7362, 0.0273, 0.9935], ["Ge", 0.509, 0.727, 0.0016], ["Ge", 0.7033, 0.5279, 0.9936], ["O", 0.8811, 0.5303, 0.4612], ["Nb", 0.1951, 0.7371, 0.5319], ["Nb", 0.4345, 0.7964, 0.7425], ["Nb", 0.82, 0.2801, 0.5279], ["N", 0.6101, 0.2294, 0.6228], ["O", 0.8058, 0.3867, 0.6434], ["N", 0.8494, 0.2751, 0.8859], ["O", 0.5409, 0.7687, 0.8893], ["Nb", 0.2978, 0.3862, 0.778], ["Nb", 0.771, 0.9834, 0.7107], ["O", 0.3966, 0.9452, 0.7256], ["O", 0.1065, 0.436, 0.6172], ["N", 0.3257, 0.0102, 0.9475], ["O", 0.3217, 0.3092, 0.6055], ["O", 0.0629, 0.9999, 0.8157], ["Nb", 0.0212, 0.438, 0.7309], ["N", 0.4414, 0.6884, 0.6999], ["O", 0.481, 0.2209, 0.5289], ["N", 0.5914, 0.6204, 0.9704], ["O", 0.7321, 0.4259, 0.5359], ["N", 0.6177, 0.9756, 0.5913], ["N", 0.669, 0.1621, 0.9719], ["O", 0.2056, 0.5915, 0.5582], ["N", 0.5117, 0.1624, 0.7751], ["O", 0.1014, 0.0359, 0.6939], ["O", 0.2452, 0.7552, 0.4769], ["Nb", 0.6078, 0.5198, 0.8312], ["N", 0.9017, 0.7924, 0.8766], ["O", 0.4263, 0.1731, 0.8713], ["Nb", 0.1456, 0.1475, 0.829], ["N", 0.1759, 0.1416, 0.8829], ["N", 0.1507, 0.7634, 0.8376], ["Nb", 0.4396, 0.0859, 0.8224], ["N", 0.2922, 0.8389, 0.558], ["Nb", 0.4976, 0.6382, 0.6511], ["O", 0.7317, 0.6415, 0.5168], ["Nb", 0.2962, 0.6536, 0.8342], ["N", 0.9852, 0.3286, 0.6925], ["O", 0.3585, 0.5544, 0.622], ["O", 0.5745, 0.8101, 0.7708], ["N", 0.8724, 0.1013, 0.6907], ["O", 0.2974, 0.1703, 0.7312], ["O", 0.9699, 0.0491, 0.9048], ["N", 0.624, 0.1147, 0.4394], ["O", 0.4248, 0.2522, 0.9485], ["N", 0.1358, 0.6015, 0.9712], ["Nb", 0.7323, 0.4898, 0.485], ["Nb", 0.4633, 0.1093, 0.7176], ["O", 0.3185, 0.7732, 0.7832], ["O", 0.6075, 0.0271, 0.7091], ["O", 0.2708, 0.2538, 0.8098], ["Nb", 0.6992, 0.7981, 0.5124], ["O", 0.7796, 0.7955, 0.5777], ["O", 0.0807, 0.5935, 0.8913], ["O", 0.1107, 0.8399, 0.7501], ["N", 0.0166, 0.2544, 0.8397], ["Nb", 0.2835, 0.1547, 0.9306], ["O", 0.8857, 0.8747, 0.4316], ["Nb", 0.6499, 0.3362, 0.6623], ["O", 0.1824, 0.0345, 0.6133], ["N", 0.4725, 0.6511, 0.8243], ["O", 0.5293, 0.5079, 0.8934], ["N", 0.18, 0.3812, 0.7363], ["Nb", 0.4661, 0.3419, 0.8865], ["Nb", 0.9592, 0.3453, 0.625], ["O", 0.5384, 0.2595, 0.7048], ["O", 0.6361, 0.4799, 0.7794], ["Nb", 0.5873, 0.1352, 0.5773], ["Nb", 0.6707, 0.8306, 0.6188], ["Nb", 0.1752, 0.8882, 0.8002], ["Nb", 0.6053, 0.3115, 0.7623], ["O", 0.0345, 0.1713, 0.7542], ["O", 0.7385, 0.2826, 0.7973], ["N", 0.0338, 0.7789, 0.5433], ["Nb", 0.2579, 0.4634, 0.5929], ["O", 0.999, 0.6001, 0.7152], ["O", 0.4093, 0.7547, 0.9612], ["N", 0.7591, 0.3202, 0.4711], ["N", 0.3816, 0.3568, 0.4514], ["O", 0.0997, 0.363, 0.9184], ["N", 0.4101, 0.0621, 0.5819], ["Nb", 0.3121, 0.1448, 0.618], ["O", 0.8233, 0.9062, 0.5152], ["O", 0.0111, 0.8217, 0.9542], ["O", 0.6793, 0.7829, 0.4573], ["N", 0.4908, 0.7827, 0.6144], ["O", 0.7832, 0.9412, 0.9508], ["N", 0.2922, 0.0157, 0.8115], ["Nb", 0.0438, 0.05, 0.6432], ["Nb", 0.8697, 0.3621, 0.8312], ["Nb", 0.9151, 0.9029, 0.9187], ["O", 0.7441, 0.9033, 0.6603], ["O", 0.1701, 0.2166, 0.6571], ["O", 0.5598, 0.4688, 0.656], ["Nb", 0.3457, 0.2804, 0.5093], ["O", 0.6178, 0.2945, 0.9082], ["O", 0.697, 0.6783, 0.8318], ["Nb", 0.9736, 0.7441, 0.7448], ["N", 0.7299, 0.1619, 0.5454], ["O", 0.7906, 0.078, 0.7597], ["N", 0.945, 0.6965, 0.7938], ["O", 0.733, 0.3107, 0.7202], ["Nb", 0.7598, 0.2861, 0.9342], ["O", 0.063, 0.0277, 0.461], ["O", 0.534, 0.9556, 0.8337], ["O", 0.5448, 0.8403, 0.5278], ["O", 0.9283, 0.2392, 0.9566], ["O", 0.3112, 0.3858, 0.8929], ["O", 0.3976, 0.1114, 0.6638], ["N", 0.3169, 0.6243, 0.8921], ["O", 0.2237, 0.184, 0.5369], ["O", 0.501, 0.3735, 0.8325], ["Nb", 0.5727, 0.7808, 0.83], ["N", 0.1585, 0.153, 0.9736], ["Nb", 0.8742, 0.2036, 0.7374], ["O", 0.6582, 0.678, 0.6487], ["Nb", 0.0147, 0.2278, 0.8997], ["O", 0.9419, 0.5048, 0.839], ["O", 0.2251, 0.2026, 0.467], ["O", 0.1, 0.6148, 0.4402], ["Nb", 0.9918, 0.6791, 0.85], ["O", 0.9779, 0.2384, 0.5022], ["O", 0.4457, 0.3952, 0.7562], ["N", 0.2506, 0.5197, 0.8086], ["O", 0.7669, 0.438, 0.9552], ["O", 0.9654, 0.9246, 0.6175], ["Nb", 0.0912, 0.1271, 0.5057], ["Nb", 0.4469, 0.8904, 0.5729], ["O", 0.9188, 0.3497, 0.5721], ["Nb", 0.4689, 0.6554, 0.9195], ["O", 0.9657, 0.1827, 0.6204], ["Nb", 0.9329, 0.8885, 0.5604], ["O", 0.3157, 0.4128, 0.5379], ["O", 0.0204, 0.0297, 0.5434], ["O", 0.8473, 0.843, 0.7296], ["O", 0.9257, 0.3737, 0.7712], ["Nb", 0.1501, 0.2052, 0.7114], ["O", 0.5862, 0.5162, 0.4596], ["Nb", 0.1973, 0.5095, 0.919], ["O", 0.3216, 0.4827, 0.961], ["O", 0.7337, 0.448, 0.8547]]}, "structure_after_r2scan": {"lattice_angstrom": [[11.361, 0.0, 0.0], [0.0, 11.361, 0.0], [0.0, 0.0, 33.839]], "sites_fractional": [["Ge", 0.9898, 0.9849, 0.4171], ["Ge", 0.2732, 0.2775, 0.4226], ["Ge", 0.9912, 0.5297, 0.4186], ["Ge", 0.2179, 0.7181, 0.4258], ["Ge", 0.5331, 0.0363, 0.4115], ["Ge", 0.7253, 0.2349, 0.4266], ["Ge", 0.4836, 0.4608, 0.4248], ["Ge", 0.7689, 0.7939, 0.4132], ["Ge", 0.1161, 0.378, 0.3832], ["Ge", 0.3692, 0.1348, 0.378], ["Ge", 0.1299, 0.8697, 0.3794], ["Ge", 0.3736, 0.6164, 0.386], ["Ge", 0.6213, 0.3659, 0.379], ["Ge", 0.8724, 0.1346, 0.3821], ["Ge", 0.6203, 0.8823, 0.3724], ["Ge", 0.8651, 0.6355, 0.3744], ["Ge", 0.0005, 0.2501, 0.3376], ["Ge", 0.2512, 0.9985, 0.3368], ["Ge", 0.0021, 0.7528, 0.3348], ["Ge", 0.2479, 0.4997, 0.3389], ["Ge", 0.4999, 0.2494, 0.3346], ["Ge", 0.7555, 0.009, 0.3353], ["Ge", 0.4934, 0.7424, 0.3376], ["Ge", 0.7444, 0.4968, 0.3363], ["Ge", 0.125, 0.125, 0.2938], ["Ge", 0.375, 0.375, 0.2938], ["Ge", 0.125, 0.625, 0.2938], ["Ge", 0.375, 0.875, 0.2938], ["Ge", 0.625, 0.125, 0.2938], ["Ge", 0.875, 0.375, 0.2938], ["Ge", 0.625, 0.625, 0.2938], ["Ge", 0.875, 0.875, 0.2938], ["Ge", 0.0, 0.0, 0.2518], ["Ge", 0.25, 0.25, 0.2518], ["Ge", 0.0, 0.5, 0.2518], ["Ge", 0.25, 0.75, 0.2518], ["Ge", 0.5, 0.0, 0.2518], ["Ge", 0.75, 0.25, 0.2518], ["Ge", 0.5, 0.5, 0.2518], ["Ge", 0.75, 0.75, 0.2518], ["Ge", 0.125, 0.375, 0.2098], ["Ge", 0.375, 0.125, 0.2098], ["Ge", 0.125, 0.875, 0.2098], ["Ge", 0.375, 0.625, 0.2098], ["Ge", 0.625, 0.375, 0.2098], ["Ge", 0.875, 0.125, 0.2098], ["Ge", 0.625, 0.875, 0.2098], ["Ge", 0.875, 0.625, 0.2098], ["Ge", 0.0, 0.25, 0.1679], ["Ge", 0.25, 0.0, 0.1679], ["Ge", 0.0, 0.75, 0.1679], ["Ge", 0.25, 0.5, 0.1679], ["Ge", 0.5, 0.25, 0.1679], ["Ge", 0.75, 0.0, 0.1679], ["Ge", 0.5, 0.75, 0.1679], ["Ge", 0.75, 0.5, 0.1679], ["Ge", 0.125, 0.125, 0.1259], ["Ge", 0.375, 0.375, 0.1259], ["Ge", 0.125, 0.625, 0.1259], ["Ge", 0.375, 0.875, 0.1259], ["Ge", 0.625, 0.125, 0.1259], ["Ge", 0.875, 0.375, 0.1259], ["Ge", 0.625, 0.625, 0.1259], ["Ge", 0.875, 0.875, 0.1259], ["Ge", 0.0051, 0.9904, 0.083], ["Ge", 0.2544, 0.2492, 0.0823], ["Ge", 0.9973, 0.4993, 0.0807], ["Ge", 0.2504, 0.7545, 0.0859], ["Ge", 0.5016, 0.9968, 0.0841], ["Ge", 0.7526, 0.2483, 0.0807], ["Ge", 0.5035, 0.4917, 0.0856], ["Ge", 0.754, 0.7524, 0.0807], ["Ge", 0.1329, 0.3771, 0.039], ["Ge", 0.382, 0.1187, 0.0408], ["Ge", 0.1305, 0.8646, 0.0383], ["Ge", 0.3819, 0.6289, 0.0503], ["Ge", 0.6147, 0.3702, 0.0381], ["Ge", 0.885, 0.1145, 0.0404], ["Ge", 0.6263, 0.8825, 0.0389], ["Ge", 0.8702, 0.6226, 0.0346], ["Ge", 0.031, 0.2224, 0.9995], ["Ge", 0.2395, 0.0174, 0.9972], ["Ge", 0.0396, 0.7105, 0.995], ["Ge", 0.254, 0.529, 0.0046], ["Ge", 0.5215, 0.2164, 0.9927], ["Ge", 0.7352, 0.024, 0.9956], ["Ge", 0.5135, 0.7268, 0.0052], ["Ge", 0.7025, 0.5247, 0.9959], ["O", 0.8875, 0.5253, 0.4586], ["Nb", 0.2081, 0.7362, 0.5305], ["Nb", 0.4275, 0.7913, 0.7459], ["Nb", 0.8252, 0.2823, 0.5278], ["N", 0.6116, 0.227, 0.6255], ["O", 0.8089, 0.38, 0.6468], ["N", 0.8475, 0.2727, 0.8888], ["O", 0.524, 0.7592, 0.8942], ["Nb", 0.2912, 0.3739, 0.7838], ["Nb", 0.7615, 0.9911, 0.7139], ["O", 0.3877, 0.9405, 0.7299], ["O", 0.1132, 0.4328, 0.6171], ["N", 0.3211, 0.0006, 0.9493], ["O", 0.3272, 0.3074, 0.607], ["O", 0.0512, 0.9916, 0.8171], ["Nb", 0.022, 0.4377, 0.7333], ["N", 0.453, 0.6916, 0.7008], ["O", 0.4881, 0.2193, 0.5295], ["N", 0.591, 0.619, 0.9736], ["O", 0.7379, 0.427, 0.535], ["N", 0.6281, 0.974, 0.591], ["N", 0.6675, 0.1577, 0.9742], ["O", 0.2173, 0.5933, 0.5592], ["N", 0.5014, 0.1592, 0.7796], ["O", 0.0769, 0.0374, 0.692], ["O", 0.2541, 0.7536, 0.4754], ["Nb", 0.598, 0.5161, 0.8371], ["N", 0.8966, 0.7863, 0.8799], ["O", 0.408, 0.1627, 0.8772], ["Nb", 0.1295, 0.1401, 0.8309], ["N", 0.1624, 0.1329, 0.8847], ["N", 0.1478, 0.7555, 0.8418], ["Nb", 0.4232, 0.0795, 0.8264], ["N", 0.3071, 0.8405, 0.5552], ["Nb", 0.5052, 0.6371, 0.652], ["O", 0.7506, 0.64, 0.5161], ["Nb", 0.2857, 0.6454, 0.8357], ["N", 0.9973, 0.3353, 0.6926], ["O", 0.3654, 0.5517, 0.6242], ["O", 0.5603, 0.8069, 0.7765], ["N", 0.8341, 0.1285, 0.6968], ["O", 0.2867, 0.1608, 0.7323], ["O", 0.9611, 0.0442, 0.9098], ["N", 0.6499, 0.0976, 0.4371], ["O", 0.4189, 0.2467, 0.9515], ["N", 0.1367, 0.5975, 0.9735], ["Nb", 0.7398, 0.489, 0.4834], ["Nb", 0.4513, 0.1035, 0.7201], ["O", 0.3056, 0.7566, 0.784], ["O", 0.5974, 0.0183, 0.7151], ["O", 0.2677, 0.2352, 0.8136], ["Nb", 0.7107, 0.7944, 0.5124], ["O", 0.7932, 0.7954, 0.5787], ["O", 0.0759, 0.5859, 0.8921], ["O", 0.116, 0.8463, 0.7475], ["N", 0.0079, 0.2513, 0.8417], ["Nb", 0.286, 0.1421, 0.9298], ["O", 0.8932, 0.8699, 0.4317], ["Nb", 0.6531, 0.3304, 0.6665], ["O", 0.2007, 0.027, 0.6123], ["N", 0.4629, 0.6467, 0.8279], ["O", 0.5184, 0.5024, 0.8955], ["N", 0.1761, 0.369, 0.7421], ["Nb", 0.4573, 0.338, 0.891], ["Nb", 0.9605, 0.3446, 0.6264], ["O", 0.5329, 0.2549, 0.7093], ["O", 0.6257, 0.4707, 0.7859], ["Nb", 0.5954, 0.1339, 0.5787], ["Nb", 0.6832, 0.8295, 0.6199], ["Nb", 0.162, 0.8776, 0.8018], ["Nb", 0.5891, 0.3069, 0.7653], ["O", 0.0244, 0.1668, 0.754], ["O", 0.7431, 0.2732, 0.7989], ["N", 0.049, 0.7821, 0.542], ["Nb", 0.2635, 0.4643, 0.5938], ["O", 0.0045, 0.6018, 0.7196], ["O", 0.4054, 0.7547, 0.9669], ["N", 0.7659, 0.3187, 0.4706], ["N", 0.3868, 0.3574, 0.452], ["O", 0.0942, 0.3578, 0.9223], ["N", 0.4212, 0.0621, 0.5835], ["Nb", 0.3233, 0.145, 0.6188], ["O", 0.8329, 0.9057, 0.515], ["O", 0.0092, 0.8172, 0.9571], ["O", 0.6855, 0.7817, 0.4576], ["N", 0.4983, 0.7847, 0.6168], ["O", 0.7761, 0.9295, 0.9543], ["N", 0.2825, 0.9982, 0.8137], ["Nb", 0.0585, 0.0497, 0.6388], ["Nb", 0.8613, 0.3603, 0.8336], ["Nb", 0.9093, 0.8963, 0.9224], ["O", 0.7443, 0.9087, 0.6615], ["O", 0.1754, 0.2053, 0.6577], ["O", 0.5672, 0.4652, 0.6606], ["Nb", 0.3529, 0.279, 0.51], ["O", 0.6105, 0.295, 0.913], ["O", 0.6862, 0.6719, 0.8383], ["Nb", 0.9774, 0.7543, 0.7437], ["N", 0.7366, 0.164, 0.546], ["O", 0.7903, 0.0647, 0.7665], ["N", 0.952, 0.7261, 0.7954], ["O", 0.7235, 0.318, 0.7261], ["Nb", 0.7562, 0.2852, 0.9368], ["O", 0.0628, 0.0313, 0.4611], ["O", 0.519, 0.9523, 0.8387], ["O", 0.558, 0.8284, 0.5306], ["O", 0.9247, 0.2362, 0.9591], ["O", 0.3028, 0.3837, 0.8973], ["O", 0.4036, 0.1072, 0.6661], ["N", 0.3085, 0.6225, 0.8939], ["O", 0.2328, 0.1819, 0.5372], ["O", 0.491, 0.3609, 0.8369], ["Nb", 0.5608, 0.7755, 0.8365], ["N", 0.1558, 0.1478, 0.9738], ["Nb", 0.8569, 0.2046, 0.7473], ["O", 0.6672, 0.6746, 0.6472], ["Nb", 0.0126, 0.2224, 0.9042], ["O", 0.9282, 0.5107, 0.8382], ["O", 0.2307, 0.2039, 0.4673], ["O", 0.1066, 0.6149, 0.4389], ["Nb", 0.9828, 0.6774, 0.8503], ["O", 0.9862, 0.2414, 0.5039], ["O", 0.4361, 0.3938, 0.7598], ["N", 0.238, 0.5045, 0.8141], ["O", 0.768, 0.4373, 0.9569], ["O", 0.9725, 0.9254, 0.6159], ["Nb", 0.0982, 0.1282, 0.5056], ["Nb", 0.4584, 0.8884, 0.5742], ["O", 0.9205, 0.3496, 0.574], ["Nb", 0.4504, 0.6469, 0.9264], ["O", 0.9649, 0.1807, 0.6235], ["Nb", 0.9429, 0.8885, 0.5593], ["O", 0.3226, 0.4096, 0.5399], ["O", 0.0296, 0.0326, 0.5444], ["O", 0.8546, 0.8506, 0.7271], ["O", 0.9235, 0.3709, 0.7733], ["Nb", 0.1394, 0.2047, 0.712], ["O", 0.5932, 0.517, 0.4588], ["Nb", 0.1887, 0.5104, 0.921], ["O", 0.3381, 0.5051, 0.9604], ["O", 0.7254, 0.4385, 0.8586]]}, "definitions": "The barrier for holes is the channel's valence edge less the insulator's, and that for electrons is the insulator's conduction edge less the channel's. By our own rule, the glass's valence edge passes over one filled level for every 20 anions, which in oxides usually puts it 0.2 to 0.7 eV under the highest, and with nitrogen can put it further. Its conduction edge passes over up to as many empty levels that are spread over fewer than ten atoms.", "run_times": ["r²SCAN and HSE06 on the channel's crystal in our DFT code (8 atoms): 44 s on 16 vCPUs (Intel Xeon).", "melt, quench and vibrations of the glass with PET-MAD, 6 runs (102 atoms): 967 to 1,585 s each on 4 vCPUs (AMD EPYC, Intel Xeon).", "r²SCAN relaxation of the glass in our DFT code, 6 runs (102 atoms): 136 to 446 s each on 16 vCPUs (AMD EPYC).", "levels of the glass in our DFT code, once with HSE06 and twice with dielectric-dependent PBE0, 6 runs (102 atoms): 248 to 392 s each on 16 vCPUs (AMD EPYC).", "melt and quench of the insulator on the channel with PET-MAD, 10 runs (229 atoms): 573 to 1,327 s each on 16 vCPUs (AMD EPYC, Intel Xeon).", "r²SCAN relaxation of the stack in our DFT code, 10 runs (229 atoms): 248 to 500 s each on 16 vCPUs (AMD EPYC)."]}